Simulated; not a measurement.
{"formula": "Ba3SnTa2O9", "space_group": "P-3m1", "property": "Bader charges", "method": {"name": "r²SCAN, with Bader's analysis of the density", "program": "our DFT code", "known_error": "In our tests on over 100 crystals, our DFT code's and VASP's mean charges of an element differed by 0.01 e in the median, and by about 0.3 e at most, in perchlorates, where our DFT code's match a calculation with all the electrons."}, "notes": ["Sites are numbered by element in the order of the structure's list, and are given only where an element's atoms differ by 0.05 e or more.", "A Bader charge is not an oxidation state: in a salt it's usually smaller, and in an alloy it also counts how the atoms share the space.", "Our own script averages the atoms' charges, and gives any maximum of the density on a bond between two like atoms of a non-metal or metalloid to those atoms.", "The values leave out spin–orbit coupling.", "The remaining notes are on the crystal's structure and ground state.", "The gap in r²SCAN is typically 20 to 30% too narrow, by our tests."], "structure": {"cell": {"a": 5.918, "c": 7.633}, "sites": [["Ba", "1a", 0, 0, 0], ["Ba", "2d", "1/3", "2/3", 0.3136], ["Sn", "1b", 0, 0, 0.5], ["Ta", "2d", "1/3", "2/3", 0.8376], ["O", "3e", 0.5, 0, 0], ["O", "6i", 0.1759, 0.8241, 0.704]], "relaxed_in": "r²SCAN", "starting_structure": "a calculated one from the Alexandria database"}, "values": {"mean_charges_e": {"Ba": 1.61, "Sn": 1.48, "Ta": 2.94, "O": -1.35}, "charges_of_unlike_sites_e": {"O1": -1.4, "O2": -1.33}, "mean_basin_volumes_Å3": {"Ba": 23.4, "Sn": 17.3, "Ta": 9.1, "O": 14.0}}, "ground_state": {"method": "r²SCAN", "program": "our DFT code", "energy_above_hull_meV_per_atom": 119, "magnetic_order": "none"}, "run_times": {"this_property": ["Our DFT code, r²SCAN single point with Bader charges (15 atoms, 240 k-points): 21 s on 4 vCPUs (AMD EPYC)."]}}